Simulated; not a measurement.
{"material": "amorphous Hf₀.₈Ca₀.₂O₁.₈ on 4H-SiC", "family": "amorphous insulators on GaN and silicon carbide", "design": {"channel": "4H-SiC", "host": "Hf", "guest": "Ca", "share": 0.2, "nitrogen": 0}, "what": "one periodic stack of partly crystallised Hf₀.₈Ca₀.₂O₁.₈ and 4H-SiC(0001), with two interfaces", "formula": "Ca7Hf28C120H24O75Si120", "method": "Quenched from the melt with the learned potential PET-MAD, and partly relaxed in r²SCAN with the channel's inner planes held. The barriers use this stack's line-up, HSE06 edges for the channel, and dielectric-dependent PBE0 edges for the vibrating glass. The channel is two mirrored halves, whose backs are capped with hydrogen and face each other across a gap.", "check_against_measurements": {"summary": "Barriers for holes were compared with 18 photoemission values from three groups, mostly of simple oxides on GaN. A change of insulator within one group's values was 0.63 eV off, against 1.03 eV for predicting no change, but among the metal oxides alone it was hardly better than predicting no change. Barriers for electrons failed the same check (1.6 eV off, no better than no change), and oxynitrides, the interface's own dipole and the other properties are unchecked.", "properties": {"barrier for holes": {"bar": "missed, with an error in a change of 0.63 eV, where 0.5 was allowed and predicting no change gives 1.03", "least_change_taken_as_resolved": "0.65 eV"}}, "failed": {"barrier for electrons": "an error in a change of 1.63 eV, against a bar of 0.50 and 1.60 for predicting no change"}}, "known_limit": "Against 12 measured cases on GaN and SiC, ten of this method's conduction edges were within about 0.8 eV, as often high as low. MgO's was about 3 eV too low, and that of an oxide of Al and Ti 1.5 eV too high. So a change in the barrier for electrons between insulators was no better than predicting none.", "caveats": ["By our own rule, a cell is partly crystallised if its cations' strongest Bragg peak is over half a perfect crystal's. Glassy ones have 0.15 to 0.4 of it, and some lie between.", "The hybrid's gaps of these glasses can miss those of real films by about 2 eV either way. Silica's is 9.9 eV against a measured 8.9 (Afanas'ev and Stesmans, 2000), and MgO's barriers on GaN are 2.3 eV for holes and 0.1 for electrons, against a measured 1.2 and 2.8 (Supardan and colleagues, 2019)."], "against_photoemission": "This very pair wasn't compared. In the check's HfO₂ on 4H-SiC, the insulator's conduction edge over the channel's valence edge is 0.23 eV above one group's measured value, and the barrier for holes is 0.57 eV above one group's measured value. This design may miss by another amount.", "quench_ps": 13.8, "partly_crystallised": true, "strongest_bragg_peak_of_the_cations": 0.538, "barriers_ev": {"electrons": 0.872, "holes": 2.227}, "r2scan_gap_at_one_k_point_ev": 2.799, "largest_force_left_ev_angstrom": 0.014, "structure_from_learned_potential": {"lattice_angstrom": [[9.228, 5.328, 0.0], [-9.228, 5.328, 0.0], [0.0, 0.0, 43.985]], "sites_fractional": [["Si", 0.0014, 0.4995, 0.6247], ["Si", 0.1776, 0.836, 0.6249], ["Si", 0.0055, 0.0042, 0.6227], ["Si", 0.1726, 0.337, 0.6223], ["Si", 0.3408, 0.6679, 0.6237], ["Si", 0.334, 0.167, 0.6213], ["Si", 0.5056, 0.499, 0.6214], ["Si", 0.6727, 0.8321, 0.6232], ["Si", 0.5085, 0.0012, 0.6233], ["Si", 0.663, 0.3325, 0.6247], ["Si", 0.842, 0.6687, 0.6241], ["Si", 0.842, 0.1697, 0.6255], ["C", 0.1709, 0.6665, 0.6103], ["C", 0.3394, 0.0005, 0.6091], ["C", 0.168, 0.1681, 0.6078], ["C", 0.3393, 0.5024, 0.6085], ["C", 0.5063, 0.8336, 0.6089], ["C", 0.5017, 0.3325, 0.6075], ["C", 0.6742, 0.6673, 0.6089], ["C", 0.8367, 0.001, 0.6095], ["C", 0.6737, 0.1701, 0.6104], ["C", 0.8342, 0.4992, 0.6102], ["C", 0.0085, 0.8364, 0.6102], ["C", 0.004, 0.3358, 0.6093], ["Si", 0.1672, 0.6665, 0.5666], ["Si", 0.3341, 0.9995, 0.566], ["Si", 0.1664, 0.1668, 0.5653], ["Si", 0.334, 0.5005, 0.5657], ["Si", 0.5011, 0.8333, 0.566], ["Si", 0.5005, 0.3332, 0.5653], ["Si", 0.6682, 0.6669, 0.5658], ["Si", 0.8335, 0.0004, 0.5662], ["Si", 0.6683, 0.1676, 0.5667], ["Si", 0.8331, 0.4996, 0.5665], ["Si", 0.0017, 0.8339, 0.5663], ["Si", 0.0002, 0.3338, 0.5663], ["C", 0.1667, 0.5, 0.5516], ["C", 0.3333, 0.8333, 0.5516], ["C", 0.1667, 1.0, 0.5516], ["C", 0.3333, 0.3333, 0.5516], ["C", 0.5, 0.6667, 0.5516], ["C", 0.5, 0.1667, 0.5516], ["C", 0.6667, 0.5, 0.5516], ["C", 0.8333, 0.8333, 0.5516], ["C", 0.6667, 1.0, 0.5516], ["C", 0.8333, 0.3333, 0.5516], ["C", 0.0, 0.6667, 0.5516], ["C", 0.0, 0.1667, 0.5516], ["Si", 0.1667, 0.5, 0.5085], ["Si", 0.3333, 0.8333, 0.5085], ["Si", 0.1667, 1.0, 0.5085], ["Si", 0.3333, 0.3333, 0.5085], ["Si", 0.5, 0.6667, 0.5085], ["Si", 0.5, 0.1667, 0.5085], ["Si", 0.6667, 0.5, 0.5085], ["Si", 0.8333, 0.8333, 0.5085], ["Si", 0.6667, 1.0, 0.5085], ["Si", 0.8333, 0.3333, 0.5085], ["Si", 0.0, 0.6667, 0.5085], ["Si", 0.0, 0.1667, 0.5085], ["C", 0.1667, 0.6667, 0.4942], ["C", 0.3333, 0.0, 0.4942], ["C", 0.1667, 0.1667, 0.4942], ["C", 0.3333, 0.5, 0.4942], ["C", 0.5, 0.8333, 0.4942], ["C", 0.5, 0.3333, 0.4942], ["C", 0.6667, 0.6667, 0.4942], ["C", 0.8333, 0.0, 0.4942], ["C", 0.6667, 0.1667, 0.4942], ["C", 0.8333, 0.5, 0.4942], ["C", 0.0, 0.8333, 0.4942], ["C", 0.0, 0.3333, 0.4942], ["Si", 0.1667, 0.6667, 0.4513], ["Si", 0.3333, 0.0, 0.4513], ["Si", 0.1667, 0.1667, 0.4513], ["Si", 0.3333, 0.5, 0.4513], ["Si", 0.5, 0.8333, 0.4513], ["Si", 0.5, 0.3333, 0.4513], ["Si", 0.6667, 0.6667, 0.4513], ["Si", 0.8333, 0.0, 0.4513], ["Si", 0.6667, 0.1667, 0.4513], ["Si", 0.8333, 0.5, 0.4513], ["Si", 0.0, 0.8333, 0.4513], ["Si", 0.0, 0.3333, 0.4513], ["C", 1.0, 0.5, 0.4371], ["C", 0.1667, 0.8333, 0.4371], ["C", 0.0, 0.0, 0.4371], ["C", 0.1667, 0.3333, 0.4371], ["C", 0.3333, 0.6667, 0.4371], ["C", 0.3333, 0.1667, 0.4371], ["C", 0.5, 0.5, 0.4371], ["C", 0.6667, 0.8333, 0.4371], ["C", 0.5, 1.0, 0.4371], ["C", 0.6667, 0.3333, 0.4371], ["C", 0.8333, 0.6667, 0.4371], ["C", 0.8333, 0.1667, 0.4371], ["Si", 1.0, 0.5, 0.3941], ["Si", 0.1667, 0.8333, 0.3941], ["Si", 0.0, 0.0, 0.3941], ["Si", 0.1667, 0.3333, 0.3941], ["Si", 0.3333, 0.6667, 0.3941], ["Si", 0.3333, 0.1667, 0.3941], ["Si", 0.5, 0.5, 0.3941], ["Si", 0.6667, 0.8333, 0.3941], ["Si", 0.5, 1.0, 0.3941], ["Si", 0.6667, 0.3333, 0.3941], ["Si", 0.8333, 0.6667, 0.3941], ["Si", 0.8333, 0.1667, 0.3941], ["C", 0.1667, 0.6667, 0.3797], ["C", 0.3333, 0.0, 0.3797], ["C", 0.1667, 0.1667, 0.3797], ["C", 0.3333, 0.5, 0.3797], ["C", 0.5, 0.8333, 0.3797], ["C", 0.5, 0.3333, 0.3797], ["C", 0.6667, 0.6667, 0.3797], ["C", 0.8333, 0.0, 0.3797], ["C", 0.6667, 0.1667, 0.3797], ["C", 0.8333, 0.5, 0.3797], ["C", 0.0, 0.8333, 0.3797], ["C", 0.0, 0.3333, 0.3797], ["H", 0.1667, 0.6667, 0.3554], ["H", 0.3333, 0.0, 0.3554], ["H", 0.1667, 0.1667, 0.3554], ["H", 0.3333, 0.5, 0.3554], ["H", 0.5, 0.8333, 0.3554], ["H", 0.5, 0.3333, 0.3554], ["H", 0.6667, 0.6667, 0.3554], ["H", 0.8333, 0.0, 0.3554], ["H", 0.6667, 0.1667, 0.3554], ["H", 0.8333, 0.5, 0.3554], ["H", 0.0, 0.8333, 0.3554], ["H", 0.0, 0.3333, 0.3554], ["Si", 0.9974, 0.5021, 0.0007], ["Si", 0.1611, 0.8355, 0.0008], ["Si", 0.9966, 0.9998, 0.0019], ["Si", 0.1609, 0.3295, 0.9996], ["Si", 0.3279, 0.673, 0.9983], ["Si", 0.33, 0.1681, 0.9997], ["Si", 0.4966, 0.5037, 0.9976], ["Si", 0.6648, 0.8382, 0.9995], ["Si", 0.4949, 0.0003, 0.9993], ["Si", 0.663, 0.3399, 0.9989], ["Si", 0.8261, 0.6647, 0.0013], ["Si", 0.8294, 0.1711, 0.0008], ["C", 0.1631, 0.6695, 0.0144], ["C", 0.3301, 0.0016, 0.014], ["C", 0.1639, 0.1665, 0.0149], ["C", 0.3287, 0.5021, 0.0117], ["C", 0.4968, 0.8348, 0.0139], ["C", 0.4965, 0.337, 0.0131], ["C", 0.6613, 0.6685, 0.0137], ["C", 0.8314, 0.004, 0.0143], ["C", 0.6614, 0.1702, 0.0135], ["C", 0.8297, 0.5006, 0.0148], ["C", 0.9939, 0.8321, 0.0149], ["C", 0.998, 0.3345, 0.0144], ["Si", 0.1664, 0.6673, 0.0572], ["Si", 0.3331, 0.0003, 0.0571], ["Si", 0.1664, 0.1668, 0.0575], ["Si", 0.3329, 0.5007, 0.0562], ["Si", 0.4993, 0.8333, 0.0569], ["Si", 0.4996, 0.3342, 0.0567], ["Si", 0.6651, 0.6667, 0.057], ["Si", 0.8329, 0.0008, 0.0574], ["Si", 0.6654, 0.1674, 0.0569], ["Si", 0.8325, 0.4998, 0.0575], ["Si", 0.999, 0.8328, 0.0577], ["Si", 0.9999, 0.3334, 0.0573], ["C", 0.1667, 0.5, 0.0714], ["C", 0.3333, 0.8333, 0.0714], ["C", 0.1667, 1.0, 0.0714], ["C", 0.3333, 0.3333, 0.0714], ["C", 0.5, 0.6667, 0.0714], ["C", 0.5, 0.1667, 0.0714], ["C", 0.6667, 0.5, 0.0714], ["C", 0.8333, 0.8333, 0.0714], ["C", 0.6667, 1.0, 0.0714], ["C", 0.8333, 0.3333, 0.0714], ["C", 0.0, 0.6667, 0.0714], ["C", 0.0, 0.1667, 0.0714], ["Si", 0.1667, 0.5, 0.1145], ["Si", 0.3333, 0.8333, 0.1145], ["Si", 0.1667, 1.0, 0.1145], ["Si", 0.3333, 0.3333, 0.1145], ["Si", 0.5, 0.6667, 0.1145], ["Si", 0.5, 0.1667, 0.1145], ["Si", 0.6667, 0.5, 0.1145], ["Si", 0.8333, 0.8333, 0.1145], ["Si", 0.6667, 1.0, 0.1145], ["Si", 0.8333, 0.3333, 0.1145], ["Si", 0.0, 0.6667, 0.1145], ["Si", 0.0, 0.1667, 0.1145], ["C", 0.1667, 0.6667, 0.1288], ["C", 0.3333, 0.0, 0.1288], ["C", 0.1667, 0.1667, 0.1288], ["C", 0.3333, 0.5, 0.1288], ["C", 0.5, 0.8333, 0.1288], ["C", 0.5, 0.3333, 0.1288], ["C", 0.6667, 0.6667, 0.1288], ["C", 0.8333, 0.0, 0.1288], ["C", 0.6667, 0.1667, 0.1288], ["C", 0.8333, 0.5, 0.1288], ["C", 0.0, 0.8333, 0.1288], ["C", 0.0, 0.3333, 0.1288], ["Si", 0.1667, 0.6667, 0.1717], ["Si", 0.3333, 0.0, 0.1717], ["Si", 0.1667, 0.1667, 0.1717], ["Si", 0.3333, 0.5, 0.1717], ["Si", 0.5, 0.8333, 0.1717], ["Si", 0.5, 0.3333, 0.1717], ["Si", 0.6667, 0.6667, 0.1717], ["Si", 0.8333, 0.0, 0.1717], ["Si", 0.6667, 0.1667, 0.1717], ["Si", 0.8333, 0.5, 0.1717], ["Si", 0.0, 0.8333, 0.1717], ["Si", 0.0, 0.3333, 0.1717], ["C", 1.0, 0.5, 0.1859], ["C", 0.1667, 0.8333, 0.1859], ["C", 0.0, 0.0, 0.1859], ["C", 0.1667, 0.3333, 0.1859], ["C", 0.3333, 0.6667, 0.1859], ["C", 0.3333, 0.1667, 0.1859], ["C", 0.5, 0.5, 0.1859], ["C", 0.6667, 0.8333, 0.1859], ["C", 0.5, 1.0, 0.1859], ["C", 0.6667, 0.3333, 0.1859], ["C", 0.8333, 0.6667, 0.1859], ["C", 0.8333, 0.1667, 0.1859], ["Si", 1.0, 0.5, 0.229], ["Si", 0.1667, 0.8333, 0.229], ["Si", 0.0, 0.0, 0.229], ["Si", 0.1667, 0.3333, 0.229], ["Si", 0.3333, 0.6667, 0.229], ["Si", 0.3333, 0.1667, 0.229], ["Si", 0.5, 0.5, 0.229], ["Si", 0.6667, 0.8333, 0.229], ["Si", 0.5, 1.0, 0.229], ["Si", 0.6667, 0.3333, 0.229], ["Si", 0.8333, 0.6667, 0.229], ["Si", 0.8333, 0.1667, 0.229], ["C", 0.1667, 0.6667, 0.2433], ["C", 0.3333, 0.0, 0.2433], ["C", 0.1667, 0.1667, 0.2433], ["C", 0.3333, 0.5, 0.2433], ["C", 0.5, 0.8333, 0.2433], ["C", 0.5, 0.3333, 0.2433], ["C", 0.6667, 0.6667, 0.2433], ["C", 0.8333, 0.0, 0.2433], ["C", 0.6667, 0.1667, 0.2433], ["C", 0.8333, 0.5, 0.2433], ["C", 0.0, 0.8333, 0.2433], ["C", 0.0, 0.3333, 0.2433], ["H", 0.1667, 0.6667, 0.2676], ["H", 0.3333, 0.0, 0.2676], ["H", 0.1667, 0.1667, 0.2676], ["H", 0.3333, 0.5, 0.2676], ["H", 0.5, 0.8333, 0.2676], ["H", 0.5, 0.3333, 0.2676], ["H", 0.6667, 0.6667, 0.2676], ["H", 0.8333, 0.0, 0.2676], ["H", 0.6667, 0.1667, 0.2676], ["H", 0.8333, 0.5, 0.2676], ["H", 0.0, 0.8333, 0.2676], ["H", 0.0, 0.3333, 0.2676], ["O", 0.3707, 0.9361, 0.7437], ["O", 0.6651, 0.183, 0.911], ["O", 0.8831, 0.0073, 0.7202], ["Hf", 0.5044, 0.6532, 0.688], ["O", 0.7675, 0.7292, 0.9088], ["O", 0.6801, 0.8131, 0.6611], ["O", 0.4263, 0.1084, 0.7058], ["O", 0.1515, 0.84, 0.9634], ["O", 0.4953, 0.8059, 0.7149], ["O", 0.4902, 0.9908, 0.962], ["Hf", 0.3003, 0.8667, 0.8181], ["Hf", 0.724, 0.5311, 0.7551], ["O", 0.5413, 0.8198, 0.7763], ["O", 0.2083, 0.7007, 0.7146], ["Hf", 0.0093, 0.2656, 0.8735], ["O", 0.4828, 0.4324, 0.8305], ["Ca", 0.1771, 0.9954, 0.7461], ["Hf", 0.0236, 0.657, 0.6939], ["O", 0.1943, 0.833, 0.663], ["O", 0.6935, 0.7091, 0.7174], ["O", 0.921, 0.3325, 0.792], ["O", 0.4687, 0.054, 0.798], ["Hf", 0.0133, 0.5903, 0.88], ["O", 0.0308, 0.9832, 0.9065], ["Hf", 0.864, 0.8449, 0.6898], ["Hf", 0.8195, 0.4068, 0.8189], ["O", 0.882, 0.0982, 0.8481], ["O", 0.4219, 0.5581, 0.8866], ["O", 0.4951, 0.8661, 0.9111], ["Hf", 0.6677, 0.0053, 0.9347], ["O", 0.9897, 0.4913, 0.964], ["O", 0.0772, 0.752, 0.9112], ["Hf", 0.9213, 0.213, 0.758], ["O", 0.8164, 0.1792, 0.9632], ["O", 0.5052, 0.5084, 0.9598], ["Hf", 0.718, 0.8629, 0.7523], ["O", 0.3611, 0.202, 0.7716], ["O", 0.6396, 0.822, 0.8546], ["O", 0.2193, 0.2046, 0.7158], ["Hf", 0.1616, 0.1492, 0.9362], ["O", 0.0019, 0.3118, 0.718], ["Ca", 0.2517, 0.5017, 0.9282], ["O", 0.355, 0.6951, 0.8297], ["Hf", 0.4347, 0.746, 0.8715], ["O", 0.8591, 0.5743, 0.848], ["Hf", 0.9677, 0.7509, 0.8173], ["O", 0.3002, 0.5324, 0.7656], ["Hf", 0.3743, 0.9015, 0.6936], ["O", 0.3567, 0.1674, 0.8516], ["O", 0.3614, 0.6745, 0.661], ["Hf", 0.4951, 0.1368, 0.8818], ["O", 0.9869, 0.4208, 0.849], ["O", 0.0019, 0.9923, 0.964], ["Ca", 0.7924, 0.3056, 0.6952], ["O", 0.8331, 0.0258, 0.7824], ["O", 0.314, 0.6861, 0.9613], ["Hf", 0.2933, 0.8346, 0.9295], ["O", 0.0008, 0.0119, 0.6609], ["O", 0.338, 0.0213, 0.9103], ["O", 0.1242, 0.7532, 0.8456], ["O", 0.6735, 0.3651, 0.961], ["O", 0.9896, 0.5025, 0.6621], ["Hf", 0.34, 0.7292, 0.7527], ["Ca", 0.5432, 0.6439, 0.8071], ["Hf", 0.6467, 0.5135, 0.9279], ["O", 0.8809, 0.5777, 0.7888], ["O", 0.1423, 0.9272, 0.7996], ["O", 0.7111, 0.154, 0.7418], ["O", 0.6373, 0.3289, 0.6619], ["O", 0.5265, 0.492, 0.7692], ["O", 0.0193, 0.8332, 0.7122], ["O", 0.8376, 0.0664, 0.9053], ["Hf", 0.8368, 0.3528, 0.9349], ["O", 0.1207, 0.2474, 0.7734], ["Ca", 0.665, 0.0214, 0.8205], ["O", 0.8639, 0.1768, 0.6625], ["Ca", 0.0515, 0.0942, 0.8143], ["O", 0.6774, 0.8616, 0.9628], ["O", 0.6424, 0.2536, 0.8414], ["Hf", 0.9604, 0.8115, 0.9344], ["O", 0.1753, 0.3151, 0.8439], ["O", 0.8236, 0.5053, 0.91], ["O", 0.3186, 0.1683, 0.9626], ["O", 0.4124, 0.4666, 0.711], ["Ca", 0.1623, 0.4827, 0.8079], ["Hf", 0.0518, 0.1985, 0.6899], ["O", 0.5133, 0.9925, 0.6602], ["O", 0.8651, 0.6862, 0.6619], ["Hf", 0.4751, 0.2514, 0.812], ["Hf", 0.527, 0.1514, 0.7499], ["O", 0.1511, 0.3063, 0.9621], ["O", 0.8679, 0.5326, 0.7222], ["O", 0.6565, 0.337, 0.7839], ["O", 0.5898, 0.3487, 0.7267], ["O", 0.1868, 0.2823, 0.9012], ["O", 0.3248, 0.1719, 0.6576], ["O", 0.4534, 0.9535, 0.8556], ["O", 0.0043, 0.4045, 0.9059], ["O", 0.8162, 0.6587, 0.9638], ["Hf", 0.3645, 0.3638, 0.8684], ["Hf", 0.4558, 0.308, 0.6886], ["O", 0.2391, 0.6696, 0.8954], ["O", 0.2084, 0.7168, 0.7859], ["O", 0.5106, 0.4966, 0.6588], ["O", 0.9223, 0.8761, 0.8416], ["Hf", 0.3229, 0.3632, 0.7516], ["Hf", 0.8285, 0.9063, 0.8774], ["O", 0.1758, 0.3378, 0.6593], ["O", 0.7757, 0.7428, 0.7769], ["O", 0.5094, 0.35, 0.8993]]}, "structure_after_r2scan": {"lattice_angstrom": [[9.228, 5.328, 0.0], [-9.228, 5.328, 0.0], [0.0, 0.0, 43.985]], "sites_fractional": [["Si", 0.0002, 0.4982, 0.6244], ["Si", 0.1761, 0.8347, 0.6246], ["Si", 0.0042, 0.0028, 0.6224], ["Si", 0.1717, 0.3359, 0.6222], ["Si", 0.3396, 0.6671, 0.6235], ["Si", 0.3332, 0.1657, 0.6213], ["Si", 0.5048, 0.4978, 0.621], ["Si", 0.6711, 0.8306, 0.6229], ["Si", 0.5071, 0.9998, 0.6231], ["Si", 0.6629, 0.3316, 0.6243], ["Si", 0.8406, 0.6675, 0.6237], ["Si", 0.841, 0.1683, 0.6251], ["C", 0.1697, 0.6654, 0.6102], ["C", 0.3385, 0.9997, 0.6091], ["C", 0.1675, 0.1671, 0.6078], ["C", 0.3384, 0.5014, 0.6085], ["C", 0.5053, 0.8328, 0.6087], ["C", 0.5009, 0.3312, 0.6075], ["C", 0.673, 0.6662, 0.6087], ["C", 0.8356, 0.9996, 0.6094], ["C", 0.6728, 0.1688, 0.6104], ["C", 0.8336, 0.4984, 0.6099], ["C", 0.0074, 0.8355, 0.6101], ["C", 0.0035, 0.3349, 0.6092], ["Si", 0.1671, 0.6662, 0.5665], ["Si", 0.3339, 0.9994, 0.566], ["Si", 0.1663, 0.1666, 0.5654], ["Si", 0.3338, 0.5003, 0.5657], ["Si", 0.501, 0.8331, 0.5659], ["Si", 0.5003, 0.3329, 0.5653], ["Si", 0.6681, 0.6666, 0.5658], ["Si", 0.8333, 0.0001, 0.5661], ["Si", 0.6681, 0.1674, 0.5666], ["Si", 0.8329, 0.4994, 0.5664], ["Si", 0.0017, 0.8338, 0.5663], ["Si", 0.0001, 0.3336, 0.5662], ["C", 0.1667, 0.5, 0.5516], ["C", 0.3333, 0.8333, 0.5516], ["C", 0.1667, 1.0, 0.5516], ["C", 0.3333, 0.3333, 0.5516], ["C", 0.5, 0.6667, 0.5516], ["C", 0.5, 0.1667, 0.5516], ["C", 0.6667, 0.5, 0.5516], ["C", 0.8333, 0.8333, 0.5516], ["C", 0.6667, 1.0, 0.5516], ["C", 0.8333, 0.3333, 0.5516], ["C", 0.0, 0.6667, 0.5516], ["C", 0.0, 0.1667, 0.5516], ["Si", 0.1667, 0.5, 0.5085], ["Si", 0.3333, 0.8333, 0.5085], ["Si", 0.1667, 1.0, 0.5085], ["Si", 0.3333, 0.3333, 0.5085], ["Si", 0.5, 0.6667, 0.5085], ["Si", 0.5, 0.1667, 0.5085], ["Si", 0.6667, 0.5, 0.5085], ["Si", 0.8333, 0.8333, 0.5085], ["Si", 0.6667, 1.0, 0.5085], ["Si", 0.8333, 0.3333, 0.5085], ["Si", 0.0, 0.6667, 0.5085], ["Si", 0.0, 0.1667, 0.5085], ["C", 0.1667, 0.6667, 0.4942], ["C", 0.3333, 0.0, 0.4942], ["C", 0.1667, 0.1667, 0.4942], ["C", 0.3333, 0.5, 0.4942], ["C", 0.5, 0.8333, 0.4942], ["C", 0.5, 0.3333, 0.4942], ["C", 0.6667, 0.6667, 0.4942], ["C", 0.8333, 0.0, 0.4942], ["C", 0.6667, 0.1667, 0.4942], ["C", 0.8333, 0.5, 0.4942], ["C", 0.0, 0.8333, 0.4942], ["C", 0.0, 0.3333, 0.4942], ["Si", 0.1667, 0.6667, 0.4513], ["Si", 0.3333, 0.0, 0.4513], ["Si", 0.1667, 0.1667, 0.4513], ["Si", 0.3333, 0.5, 0.4513], ["Si", 0.5, 0.8333, 0.4513], ["Si", 0.5, 0.3333, 0.4513], ["Si", 0.6667, 0.6667, 0.4513], ["Si", 0.8333, 0.0, 0.4513], ["Si", 0.6667, 0.1667, 0.4513], ["Si", 0.8333, 0.5, 0.4513], ["Si", 0.0, 0.8333, 0.4513], ["Si", 0.0, 0.3333, 0.4513], ["C", 1.0, 0.5, 0.4371], ["C", 0.1667, 0.8333, 0.4371], ["C", 0.0, 0.0, 0.4371], ["C", 0.1667, 0.3333, 0.4371], ["C", 0.3333, 0.6667, 0.4371], ["C", 0.3333, 0.1667, 0.4371], ["C", 0.5, 0.5, 0.4371], ["C", 0.6667, 0.8333, 0.4371], ["C", 0.5, 1.0, 0.4371], ["C", 0.6667, 0.3333, 0.4371], ["C", 0.8333, 0.6667, 0.4371], ["C", 0.8333, 0.1667, 0.4371], ["Si", 1.0, 0.5, 0.3941], ["Si", 0.1667, 0.8333, 0.3941], ["Si", 0.0, 0.0, 0.3941], ["Si", 0.1667, 0.3333, 0.3941], ["Si", 0.3333, 0.6667, 0.3941], ["Si", 0.3333, 0.1667, 0.3941], ["Si", 0.5, 0.5, 0.3941], ["Si", 0.6667, 0.8333, 0.3941], ["Si", 0.5, 1.0, 0.3941], ["Si", 0.6667, 0.3333, 0.3941], ["Si", 0.8333, 0.6667, 0.3941], ["Si", 0.8333, 0.1667, 0.3941], ["C", 0.1667, 0.6667, 0.3797], ["C", 0.3333, 0.0, 0.3797], ["C", 0.1667, 0.1667, 0.3797], ["C", 0.3333, 0.5, 0.3797], ["C", 0.5, 0.8333, 0.3797], ["C", 0.5, 0.3333, 0.3797], ["C", 0.6667, 0.6667, 0.3797], ["C", 0.8333, 0.0, 0.3797], ["C", 0.6667, 0.1667, 0.3797], ["C", 0.8333, 0.5, 0.3797], ["C", 0.0, 0.8333, 0.3797], ["C", 0.0, 0.3333, 0.3797], ["H", 0.1667, 0.6667, 0.3554], ["H", 0.3333, 0.0, 0.3554], ["H", 0.1667, 0.1667, 0.3554], ["H", 0.3333, 0.5, 0.3554], ["H", 0.5, 0.8333, 0.3554], ["H", 0.5, 0.3333, 0.3554], ["H", 0.6667, 0.6667, 0.3554], ["H", 0.8333, 0.0, 0.3554], ["H", 0.6667, 0.1667, 0.3554], ["H", 0.8333, 0.5, 0.3554], ["H", 0.0, 0.8333, 0.3554], ["H", 0.0, 0.3333, 0.3554], ["Si", 0.9971, 0.4997, 0.0007], ["Si", 0.1613, 0.8333, 0.0007], ["Si", 0.996, 0.9973, 0.0017], ["Si", 0.16, 0.3271, 0.9996], ["Si", 0.3279, 0.6703, 0.9986], ["Si", 0.3298, 0.1659, 0.9995], ["Si", 0.4966, 0.5012, 0.9975], ["Si", 0.6641, 0.8351, 0.9997], ["Si", 0.4946, 0.9977, 0.9992], ["Si", 0.6633, 0.3374, 0.9989], ["Si", 0.8261, 0.6626, 0.0012], ["Si", 0.829, 0.1683, 0.0009], ["C", 0.1628, 0.6674, 0.0144], ["C", 0.3301, 0.9998, 0.0138], ["C", 0.1635, 0.1644, 0.0148], ["C", 0.3286, 0.4998, 0.0116], ["C", 0.4966, 0.8327, 0.014], ["C", 0.4964, 0.3347, 0.0129], ["C", 0.6613, 0.6662, 0.0137], ["C", 0.8311, 0.0017, 0.0143], ["C", 0.6612, 0.1679, 0.0134], ["C", 0.8299, 0.4989, 0.0147], ["C", 0.994, 0.8302, 0.0148], ["C", 0.9975, 0.3324, 0.0144], ["Si", 0.1662, 0.6669, 0.0572], ["Si", 0.3331, 1.0, 0.057], ["Si", 0.1662, 0.1663, 0.0574], ["Si", 0.3328, 0.5002, 0.0562], ["Si", 0.4992, 0.8329, 0.0569], ["Si", 0.4996, 0.3337, 0.0566], ["Si", 0.665, 0.6662, 0.0569], ["Si", 0.833, 0.0004, 0.0573], ["Si", 0.6653, 0.167, 0.0568], ["Si", 0.8326, 0.4995, 0.0574], ["Si", 0.9989, 0.8324, 0.0576], ["Si", 0.9997, 0.3329, 0.0573], ["C", 0.1667, 0.5, 0.0714], ["C", 0.3333, 0.8333, 0.0714], ["C", 0.1667, 1.0, 0.0714], ["C", 0.3333, 0.3333, 0.0714], ["C", 0.5, 0.6667, 0.0714], ["C", 0.5, 0.1667, 0.0714], ["C", 0.6667, 0.5, 0.0714], ["C", 0.8333, 0.8333, 0.0714], ["C", 0.6667, 1.0, 0.0714], ["C", 0.8333, 0.3333, 0.0714], ["C", 0.0, 0.6667, 0.0714], ["C", 0.0, 0.1667, 0.0714], ["Si", 0.1667, 0.5, 0.1145], ["Si", 0.3333, 0.8333, 0.1145], ["Si", 0.1667, 1.0, 0.1145], ["Si", 0.3333, 0.3333, 0.1145], ["Si", 0.5, 0.6667, 0.1145], ["Si", 0.5, 0.1667, 0.1145], ["Si", 0.6667, 0.5, 0.1145], ["Si", 0.8333, 0.8333, 0.1145], ["Si", 0.6667, 1.0, 0.1145], ["Si", 0.8333, 0.3333, 0.1145], ["Si", 0.0, 0.6667, 0.1145], ["Si", 0.0, 0.1667, 0.1145], ["C", 0.1667, 0.6667, 0.1288], ["C", 0.3333, 0.0, 0.1288], ["C", 0.1667, 0.1667, 0.1288], ["C", 0.3333, 0.5, 0.1288], ["C", 0.5, 0.8333, 0.1288], ["C", 0.5, 0.3333, 0.1288], ["C", 0.6667, 0.6667, 0.1288], ["C", 0.8333, 0.0, 0.1288], ["C", 0.6667, 0.1667, 0.1288], ["C", 0.8333, 0.5, 0.1288], ["C", 0.0, 0.8333, 0.1288], ["C", 0.0, 0.3333, 0.1288], ["Si", 0.1667, 0.6667, 0.1717], ["Si", 0.3333, 0.0, 0.1717], ["Si", 0.1667, 0.1667, 0.1717], ["Si", 0.3333, 0.5, 0.1717], ["Si", 0.5, 0.8333, 0.1717], ["Si", 0.5, 0.3333, 0.1717], ["Si", 0.6667, 0.6667, 0.1717], ["Si", 0.8333, 0.0, 0.1717], ["Si", 0.6667, 0.1667, 0.1717], ["Si", 0.8333, 0.5, 0.1717], ["Si", 0.0, 0.8333, 0.1717], ["Si", 0.0, 0.3333, 0.1717], ["C", 1.0, 0.5, 0.1859], ["C", 0.1667, 0.8333, 0.1859], ["C", 0.0, 0.0, 0.1859], ["C", 0.1667, 0.3333, 0.1859], ["C", 0.3333, 0.6667, 0.1859], ["C", 0.3333, 0.1667, 0.1859], ["C", 0.5, 0.5, 0.1859], ["C", 0.6667, 0.8333, 0.1859], ["C", 0.5, 1.0, 0.1859], ["C", 0.6667, 0.3333, 0.1859], ["C", 0.8333, 0.6667, 0.1859], ["C", 0.8333, 0.1667, 0.1859], ["Si", 1.0, 0.5, 0.229], ["Si", 0.1667, 0.8333, 0.229], ["Si", 0.0, 0.0, 0.229], ["Si", 0.1667, 0.3333, 0.229], ["Si", 0.3333, 0.6667, 0.229], ["Si", 0.3333, 0.1667, 0.229], ["Si", 0.5, 0.5, 0.229], ["Si", 0.6667, 0.8333, 0.229], ["Si", 0.5, 1.0, 0.229], ["Si", 0.6667, 0.3333, 0.229], ["Si", 0.8333, 0.6667, 0.229], ["Si", 0.8333, 0.1667, 0.229], ["C", 0.1667, 0.6667, 0.2433], ["C", 0.3333, 0.0, 0.2433], ["C", 0.1667, 0.1667, 0.2433], ["C", 0.3333, 0.5, 0.2433], ["C", 0.5, 0.8333, 0.2433], ["C", 0.5, 0.3333, 0.2433], ["C", 0.6667, 0.6667, 0.2433], ["C", 0.8333, 0.0, 0.2433], ["C", 0.6667, 0.1667, 0.2433], ["C", 0.8333, 0.5, 0.2433], ["C", 0.0, 0.8333, 0.2433], ["C", 0.0, 0.3333, 0.2433], ["H", 0.1667, 0.6667, 0.2676], ["H", 0.3333, 0.0, 0.2676], ["H", 0.1667, 0.1667, 0.2676], ["H", 0.3333, 0.5, 0.2676], ["H", 0.5, 0.8333, 0.2676], ["H", 0.5, 0.3333, 0.2676], ["H", 0.6667, 0.6667, 0.2676], ["H", 0.8333, 0.0, 0.2676], ["H", 0.6667, 0.1667, 0.2676], ["H", 0.8333, 0.5, 0.2676], ["H", 0.0, 0.8333, 0.2676], ["H", 0.0, 0.3333, 0.2676], ["O", 0.3605, 0.9278, 0.7431], ["O", 0.6683, 0.1771, 0.911], ["O", 0.8796, 0.0032, 0.7197], ["Hf", 0.5016, 0.6476, 0.6874], ["O", 0.771, 0.7236, 0.9084], ["O", 0.6768, 0.8105, 0.6607], ["O", 0.4323, 0.1047, 0.7051], ["O", 0.1521, 0.8362, 0.9632], ["O", 0.492, 0.8002, 0.715], ["O", 0.4903, 0.9869, 0.9619], ["Hf", 0.3053, 0.8592, 0.8184], ["Hf", 0.7209, 0.5258, 0.7554], ["O", 0.5309, 0.8073, 0.7759], ["O", 0.203, 0.6926, 0.7137], ["Hf", 0.0176, 0.2633, 0.8729], ["O", 0.4906, 0.4281, 0.8307], ["Ca", 0.17, 0.9892, 0.7465], ["Hf", 0.0184, 0.6521, 0.6935], ["O", 0.1915, 0.8301, 0.6627], ["O", 0.6879, 0.7056, 0.7159], ["O", 0.9213, 0.3252, 0.7916], ["O", 0.4698, 0.0465, 0.7977], ["Hf", 0.0168, 0.581, 0.8809], ["O", 0.0347, 0.9779, 0.9063], ["Hf", 0.8611, 0.8419, 0.6893], ["Hf", 0.8213, 0.4001, 0.8187], ["O", 0.8893, 0.0921, 0.8487], ["O", 0.4324, 0.5535, 0.8875], ["O", 0.4961, 0.8587, 0.9113], ["Hf", 0.6673, 0.9983, 0.935], ["O", 0.9901, 0.4879, 0.964], ["O", 0.0798, 0.7454, 0.9111], ["Hf", 0.9194, 0.2032, 0.7577], ["O", 0.8168, 0.1738, 0.9632], ["O", 0.5041, 0.5045, 0.9596], ["Hf", 0.707, 0.8575, 0.7507], ["O", 0.3613, 0.194, 0.7715], ["O", 0.6423, 0.8166, 0.8547], ["O", 0.2154, 0.1971, 0.7155], ["Hf", 0.1604, 0.1455, 0.9365], ["O", 0.9977, 0.3049, 0.7179], ["Ca", 0.265, 0.4992, 0.9292], ["O", 0.3575, 0.6853, 0.8302], ["Hf", 0.4377, 0.7381, 0.8719], ["O", 0.8648, 0.5652, 0.8488], ["Hf", 0.9761, 0.7435, 0.8191], ["O", 0.2873, 0.5192, 0.763], ["Hf", 0.3711, 0.8944, 0.6929], ["O", 0.3619, 0.1631, 0.8518], ["O", 0.3602, 0.6745, 0.6608], ["Hf", 0.499, 0.1313, 0.8821], ["O", 0.9933, 0.4148, 0.8484], ["O", 0.0013, 0.988, 0.9638], ["Ca", 0.789, 0.2973, 0.6952], ["O", 0.8251, 0.0154, 0.7821], ["O", 0.3156, 0.6821, 0.9616], ["Hf", 0.2946, 0.8277, 0.9298], ["O", 0.9987, 0.0092, 0.6606], ["O", 0.3415, 0.013, 0.9099], ["O", 0.1312, 0.7463, 0.8468], ["O", 0.6742, 0.3605, 0.9609], ["O", 0.9868, 0.4993, 0.6618], ["Hf", 0.3313, 0.7196, 0.752], ["Ca", 0.5529, 0.6429, 0.8075], ["Hf", 0.6483, 0.5095, 0.928], ["O", 0.8769, 0.5749, 0.7897], ["O", 0.1474, 0.9204, 0.8008], ["O", 0.707, 0.1431, 0.7418], ["O", 0.6387, 0.3276, 0.6615], ["O", 0.5209, 0.4829, 0.7697], ["O", 0.0154, 0.8288, 0.7117], ["O", 0.8348, 0.0533, 0.9058], ["Hf", 0.8385, 0.3476, 0.9352], ["O", 0.1169, 0.2315, 0.7727], ["Ca", 0.6683, 0.0174, 0.8211], ["O", 0.8626, 0.1747, 0.6622], ["Ca", 0.0512, 0.0838, 0.814], ["O", 0.6747, 0.8542, 0.963], ["O", 0.6458, 0.2435, 0.8408], ["Hf", 0.9639, 0.8066, 0.9343], ["O", 0.1824, 0.3096, 0.8435], ["O", 0.8256, 0.5007, 0.9105], ["O", 0.3182, 0.1648, 0.9623], ["O", 0.4126, 0.4602, 0.7105], ["Ca", 0.165, 0.4746, 0.8077], ["Hf", 0.0504, 0.1951, 0.6894], ["O", 0.5106, 0.9894, 0.6599], ["O", 0.863, 0.6837, 0.6615], ["Hf", 0.4766, 0.2445, 0.8117], ["Hf", 0.5226, 0.1422, 0.7495], ["O", 0.1503, 0.3028, 0.9621], ["O", 0.8642, 0.5278, 0.7222], ["O", 0.6572, 0.3322, 0.7839], ["O", 0.5874, 0.3426, 0.7269], ["O", 0.1927, 0.2797, 0.9012], ["O", 0.3242, 0.1698, 0.6578], ["O", 0.4577, 0.9463, 0.8556], ["O", 0.0047, 0.3959, 0.9059], ["O", 0.8168, 0.6559, 0.9636], ["Hf", 0.3722, 0.359, 0.8685], ["Hf", 0.4596, 0.3049, 0.688], ["O", 0.2422, 0.6595, 0.896], ["O", 0.2068, 0.7064, 0.7867], ["O", 0.5106, 0.4947, 0.6585], ["O", 0.9193, 0.865, 0.8409], ["Hf", 0.3208, 0.3555, 0.7508], ["Hf", 0.8304, 0.8991, 0.8775], ["O", 0.1747, 0.336, 0.6593], ["O", 0.7647, 0.7344, 0.774], ["O", 0.5143, 0.3423, 0.8994]]}, "definitions": "The barrier for holes is the channel's valence edge less the insulator's, and that for electrons is the insulator's conduction edge less the channel's. By our own rule, the glass's valence edge passes over one filled level for every 20 anions, which in oxides usually puts it 0.2 to 0.7 eV under the highest, and with nitrogen can put it further. Its conduction edge passes over up to as many empty levels that are spread over fewer than ten atoms.", "run_times": ["r²SCAN and HSE06 on the channel's crystal (8 atoms): 8 s on 16 vCPUs (Intel Xeon).", "melt, quench and vibrations of the glass with PET-MAD, 6 runs (98 atoms): 2,226 to 2,984 s each on 4 vCPUs (AMD EPYC).", "r²SCAN relaxation of the glass in the DFT code, 6 runs (98 atoms): 132 to 1,008 s each on 16 vCPUs (AMD EPYC, Intel Xeon).", "levels of the glass in the DFT code, once with HSE06 and twice with dielectric-dependent PBE0, 6 runs (98 atoms): 414 to 530 s each on 16 vCPUs (AMD EPYC).", "melt and quench of the insulator on the channel with PET-MAD, 10 runs (278 atoms): 1,299 to 1,849 s each on 16 vCPUs (AMD EPYC).", "r²SCAN relaxation of the stack in the DFT code, 10 runs (374 atoms): 225 to 592 s each on 16 vCPUs (AMD EPYC, Intel Xeon)."]}